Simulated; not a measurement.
{"formula": "TlPbF3", "space_group": "R3c", "property": "spin–orbit splittings at the band edges", "method": {"name": "r²SCAN with spin–orbit coupling", "program": "dft", "known_error": "In our tests on 11 semiconductors with no atom heavier than tellurium, r²SCAN's split-off energies were typically 5% under the measured ones (in Carrier and Wei, arXiv:cond-mat/0403409), while its gaps are usually too narrow, and its spin splittings have had only one test against measurement (Sakano et al., arXiv:1205.3005)."}, "notes": ["The bands, and so the gap, were made self-consistent with spin–orbit coupling, with no atom moved.", "Coordinates of k are in the reciprocal axes of the conventional cell.", "The remaining notes are on the crystal's structure and ground state.", "Without spin–orbit coupling, the gap in r²SCAN of a halide of Tl or Pb is typically about 10% too narrow.", "With spin–orbit coupling a gap in r²SCAN is usually too narrow, so it needn't be nearer the real one than the gap without."], "values": {"r²SCAN_gap_without_the_coupling_eV": 4.03, "r²SCAN_gap_with_the_coupling_eV": 3.73, "valence_top_at": "near k = (0, 0.04, 0.02)", "conduction_bottom_at": "near k = (0.13, 0.44, 1)", "valence_spin_splitting_meV": 17, "valence_spin_splitting_coefficient_α_eV_Å": 0.2, "conduction_spin_splitting_meV": 170, "conduction_spin_splitting_coefficient_α_eV_Å": 0.93}, "structure": {"cell": {"a": 6.808, "c": 14.79}, "sites": [["Tl", "6a", 0, 0, 0], ["Pb", "6a", 0, 0, 0.248], ["F", "18b", 0.1125, 0.3988, 0.305]], "relaxed_in": "r²SCAN", "starting_structure": "a calculated one, made by putting other elements into a structure from the Materials Project or the Crystallography Open Database and relaxing it with the learned potential PET-OMat"}, "ground_state": {"method": "r²SCAN", "program": "dft", "energy_above_hull_meV_per_atom": 26, "magnetic_order": "none"}, "notes_on_the_results": {"notes": ["Without the coupling, neither edge is a threefold level that lies clear of the other bands, so no split-off energy is given.", "Spins at the valence edge: the band's two branches lie 17 meV apart. The edge lies 0.045 Å⁻¹ from Γ, where time reversal makes them meet, and 4.8 meV higher than the band there. Near Γ they part by 2αk, with a linear coefficient α of 0.20 eV Å across [0 0 1] and next to nothing along it. The spins circle round the point at right angles to k, in Rashba's pattern. Their component along any one axis makes up at most 50% of their squared length, with each direction of k weighted by its splitting squared. Rashba's pattern makes up 100% of the spins' squared length, with the same weights.", "Spins at the conduction edge: the band's two branches lie 169 meV apart. The edge lies 0.115 Å⁻¹ from the zone-boundary point k = (0, 0.5, 1), where time reversal makes them meet, and 69 meV lower than the band there. Near that point they part by 2αk, with a linear coefficient α of 0.93 eV Å along [1 0 0], 0.11 roughly along [1 2 3], and next to nothing at right angles to both. The spins keep mostly to one axis, roughly along [1 2 0]. Their component along it makes up 99% of their squared length, with each direction of k weighted by its splitting squared. The points that are equivalent to it, or nearly, have other axes, and over them all the share is 44%. Rashba's pattern makes up 56% of the spins' squared length, with the same weights."]}, "run_times": {"this_property": ["r²SCAN+SOC single point with band energies (10 atoms, 4×4×4 k-mesh, with a search for the band edges over many further k-points): 9 s on 16 vCPUs (AMD EPYC)."]}}